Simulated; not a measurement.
{"formula": "Ga2Te3", "space_group": "Cc", "property": "point defect", "of": {"defect": "Zn on Ga's site", "site": ["Ga", "4a", 0, 0.0866, 0]}, "method": {"name": "HSE06 supercell at one k-point, with the atoms held where r²SCAN+rVV10 left them after a search in PBEsol, and corrected for its size", "program": "VASP 6.6.1, with our DFT code for the band gap and the permittivities, and pydefect 0.10.1 for the correction", "known_error": "Only two deep acceptors' levels were checked, which were 0.06 and 0.13 eV deeper than measured."}, "notes": ["Only the nearest neighbours are listed, so longer bonds may be left out.", "A shallow level's depth isn't the hybrid's own, since the model takes its mass and permittivity from the study in r²SCAN.", "The remaining notes are on the crystal's structure and ground state.", "Without spin–orbit coupling, a narrow gap in r²SCAN+rVV10 of a compound of Sb, Te, Hg or Tl can be too wide as well as too narrow.", "With spin–orbit coupling a gap in r²SCAN+rVV10 is usually too narrow, so it needn't be nearer the real one than the gap without."], "caution": "Some of these results are doubtful; see the notes after them.", "structure": {"cell": {"a": 7.231, "b": 12.634, "c": 7.21, "beta": 108.83}, "sites": [["Ga", "4a", 0, 0.0866, 0], ["Ga", "4a", 0.0283, 0.2497, 0.5032], ["Te", "4a", 0.1275, 0.4176, 0.3581], ["Te", "4a", 0.1384, 0.2637, 0.8915], ["Te", "4a", 0.1697, 0.0772, 0.3873]], "relaxed_in": "r²SCAN+rVV10", "starting_structure": "a calculated one from the Materials Project"}, "values": {"host_band_gap_eV": 1.35, "stable_charges": [0, -1], "transition_levels": [{"charges": "0/-1", "above_valence_band_eV": 0.03, "below_conduction_band_eV": 1.32, "kind": "shallow acceptor"}]}, "ground_state": {"method": "r²SCAN+rVV10", "program": "our DFT code", "energy_above_hull_meV_per_atom": 0, "magnetic_order": "none"}, "notes_on_the_results": {"notes": ["Charges from +1 to −1 were calculated, in a supercell of 50 atoms whose images lie 11.7 Å apart. There, at one mean-value k-point, away from Γ, VASP relaxed nine defect structures with PBEsol, and then, with r²SCAN+rVV10, the best at each charge that the defect held. A relaxation stops, often at its first step in the second functional, once it is predicted to gain under 4 meV more in the first or 8 meV in the second, and that gain is counted. One that runs out of steps may have up to 50 meV left. The size correction (after Kumagai and Oba) uses a static permittivity of 12.0 to 15.3 by axis. Of two sites it is on the one that is lowest at a charge of −1, by 0.02 eV in PBEsol. Its other charges were started only there, and on another site its levels may differ.", "VASP then ran HSE06 on two of the defect's structures and on the perfect cell, with the atoms held. Those are the states that were stable in r²SCAN or might become so, and the hybrid hasn't tested any other charge. The valence-band top is the perfect cell's highest level, moved by r²SCAN's step from its k-point to the true top, and the gap of 1.3 eV is HSE06's by our DFT code. These values leave out spin–orbit coupling, which narrows the ground state's gap by 0.16 eV.", "As the Fermi level rises through the gap, the defect's charge goes from 0 to −1. (0/−1) is shallow: no deeper state of its hole was found, and a hydrogen-like model with a calculated band mass of 0.34 free-electron masses binds it by roughly 0.027 eV. No positive state was found to be stable in the gap.", "Counting from the valence-band top, the study from r²SCAN+rVV10's energies, in the same gap, has (0/−1) shallow, about 0.027 eV from the valence-band top by a hydrogen-like model.", "At a charge of −1, it has 4 Te at 2.55 to 2.66 Å, where Ga had 4 Te at 2.55 to 2.67 Å."]}, "run_times": {"this_property": ["Our DFT code, r²SCAN single point, 2 runs (10 atoms): 14 s (36 k-points) and 27 s (5×5×5 k-mesh) on 4 vCPUs (AMD EPYC).", "Our DFT code, r²SCAN single point with band energies (10 atoms, 36 k-points, bands at 79 k-points): 18 s on 16 vCPUs (AMD EPYC).", "Our DFT code, r²SCAN single point with band energies, 3 runs (10 atoms): from 18 s (4×4×4 k-mesh, bands at 4 k-points) to 26 s (36 k-points, bands at 46 k-points) on 4 vCPUs (AMD EPYC), summing to 68 s.", "Our DFT code, HSE06 single point with band energies (10 atoms, 60 k-points, bands at 5 k-points): 5.0 min on 16 vCPUs (AMD EPYC).", "Our DFT code, r²SCAN DFPT Γ-point phonons, permittivity and Born charges with their ground state (10 atoms, 80 k-points, 6×6×6 k-mesh for the density and further k-points of its own for the field's response): 3.9 min on 16 vCPUs (AMD EPYC).", "pydefect, finite-size charge corrections, 9 runs: 2 to 3 s each on 4 vCPUs (AMD EPYC), summing to 25 s.", "Its runs, timed or not, include those on the perfect crystal, and the semilocal search for the defect's structures."]}}